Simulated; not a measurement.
{"material": "Co(0001) on LaAlO₃(10−10) (rhombohedral perovskite structure)", "family": "metal films on oxides and halides", "design": {"metal": "Co(0001)", "substrate": "LaAlO3(10-10)"}, "interface": "Co(0001) on LaAlO₃(10−10) (rhombohedral perovskite structure)", "metal_structure": "hcp", "model": "A clean film on a clean face, at 0 K. It is strained to a common cell with at least six of its atoms to a layer, and never to a smaller one or a multiple of that, even where the two lattices match, so it usually meets the face at many different sites. The work of adhesion is the work to part them, or twice the metal's surface energy if that is less. The contact angle follows from it by the Young–Dupré equation.", "method": "r²SCAN+rVV10 with PAW at 450 eV, in the DFT code. The learned potential PET-MAD searched for the face's reconstruction and the film's placing, and DFT relaxed the lowest that it found, with the ceramic's lower half held and the film's outer layers rigid. There is no dipole correction. Each material's crystal and surface energy, and an insulator's band edges, were calculated once beforehand, and aren't among this design's timed runs.", "check_against_measurements": {"summary": "The work of adhesion was compared with published wetting, mostly read at second hand (Harding 1970, Ogino 1973, Li 1992, Gladkikh 2015, and others). Nearly all is of liquid drops, whose works were divided by 0.78, the median ratio of the liquids' measured tensions to the calculated surface energies. On 46 pairs, changes were 0.73 J/m² off, against 0.84 for predicting none, but changes of substrate alone were no better than predicting none, and Fe, Co and Ni on silica came out about 1 J/m² too low. So the least change is supported only for a change of metal. A single contact angle, fitted to all pairs, does better, at 0.60. Pairs that reacted in the laboratory were left out, though some are allowed here, such as Ti on MgO. The angle was not scored, and the height and the barrier are unchecked. Three pairs that were found later, on Y₂O₃ and BaTiO₃, were missed by 0.4 to 0.6 J/m², and leave those figures nearly as they are. Only 16 of the listed crystals were compared, so the rest are unchecked, as are films of Sb, Bi and compounds.", "properties": {"work of adhesion": {"bar": "missed, with an error in a change of 0.73 J/m² where at most 0.45 was allowed, and 73% of signs right where 80% were needed", "least_change_taken_as_resolved": "0.8 J/m²"}}, "failed": {"a work of adhesion's change between two substrates": "an error in a change of 0.68 J/m², against a bar of 0.45 and 0.60 for predicting no change"}}, "warnings": ["The pair was screened for reactions by a potential with no spin, which can miss this metal's."], "work_of_adhesion_J_per_m2": 1.21, "work_to_part_J_per_m2": 1.21, "work_to_part_before_sides_relax_J_per_m2": 2.17, "work_to_part_by_PET_MAD_J_per_m2": 1.24, "given_back_as_sides_relax_J_per_m2": {"film": 0.33, "ceramic": 0.63}, "contact_angle_degrees": 122, "metal_surface_energy_J_per_m2": 2.55, "ceramic_surface_energy_mean_of_both_faces_J_per_m2": 1.86, "first_layer_above_highest_ceramic_atom_angstrom": 1.54, "first_layer_to_nearest_ceramic_atom": {"Co–O": {"least_angstrom": 1.95, "mean_angstrom": 2.69, "film_atoms": 27, "film_atoms_near_the_least": 11, "near_means_within_angstrom": 0.35}, "Co–La": {"least_angstrom": 2.8, "mean_angstrom": 3.42, "film_atoms": 27, "film_atoms_near_the_least": 6, "near_means_within_angstrom": 0.35}, "Co–Al": {"least_angstrom": 2.67, "mean_angstrom": 3.42, "film_atoms": 27, "film_atoms_near_the_least": 8, "near_means_within_angstrom": 0.35}}, "in_the_top_angstrom_of_a_cell_of_the_bare_face": "2 O and 2 La", "area_angstrom2": 140.0, "film_principal_strains": [0.059, -0.0691], "angle_as_laid_between_film_shortest_in_plane_bond_and_face_shortest_repeat_degrees": 22.2, "k_mesh": [3, 2, 1], "electron_barrier_with_HSE06_edges_eV": 2.01, "ceramic_HSE06_gap_on_its_mesh_eV": 5.29, "barrier_range_over_the_middle_atoms_eV": 0.56, "barrier_definition": "The bulk's HSE06 conduction edge, lined up on the electrostatic potential at the slab's middle atoms, less the slab's r²SCAN+rVV10 Fermi level. The range is the span of those atoms' line-ups. That span is between single sites of a thin, relaxed slab, and isn't the mean's error. In 173 test designs the innermost atoms alone moved the mean by at most about 0.25 eV.", "bulk_HSE06_and_r2SCAN_edges_seconds_on_16_CPUs": 36, "crystals": ["LaAlO₃ is indexed in R-3c, with a = 5.353 Å, c = 13.077 Å, as DFT relaxed it. It started from the Crystallography Open Database's entry 1521190, which PET-MAD relaxed first."], "structure_relaxed_by_PET_MAD": {"cell_angstrom": [[4.056, -9.908, 0.0], [14.13, 0.0, 0.0], [0.0, 0.0, 27.813]], "elements": ["O", "O", "O", "O", "O", "O", "La", "La", "La", "La", "Al", "Al", "Al", "Al", "O", "O", "O", "O", "O", "O", "O", "O", "O", "O", "O", "O", "La", "La", "La", "La", "Al", "Al", "Al", "Al", "O", "O", "O", "O", "O", "O", "O", "O", "O", "O", "O", "O", "La", "La", "La", "La", "Al", "Al", "Al", "Al", "O", "O", "O", "O", "O", "O", "O", "O", "O", "O", "O", "O", "La", "La", "La", "La", "Al", "Al", "Al", "Al", "O", "O", "O", "O", "O", "O", "O", "O", "O", "O", "O", "O", "La", "La", "La", "La", "Al", "Al", "Al", "Al", "O", "O", "O", "O", "O", "O", "O", "O", "O", "O", "O", "O", "La", "La", "La", "La", "Al", "Al", "Al", "Al", "O", "O", "O", "O", "O", "O", "Co", "Co", "Co", "Co", "Co", "Co", "Co", "Co", "Co", "Co", "Co", "Co", "Co", "Co", "Co", "Co", "Co", "Co", "Co", "Co", "Co", "Co", "Co", "Co", "Co", "Co", "Co", "Co", "Co", "Co", "Co", "Co", "Co", "Co", "Co", "Co", "Co", "Co", "Co", "Co", "Co", "Co", "Co", "Co", "Co", "Co", "Co", "Co", "Co", "Co", "Co", "Co", "Co", "Co", "Co", "Co", "Co", "Co", "Co", "Co", "Co", "Co", "Co", "Co", "Co", "Co", "Co", "Co", "Co", "Co", "Co", "Co", "Co", "Co", "Co", "Co", "Co", "Co", "Co", "Co", "Co", "Co", "Co", "Co", "Co", "Co", "Co", "Co", "Co", "Co", "Co", "Co", "Co", "Co", "Co", "Co", "Co", "Co", "Co", "Co", "Co", "Co", "Co", "Co", "Co", "Co", "Co", "Co"], "positions_angstrom": [[7.016, -8.366, 5.501], [4.988, -3.412, 5.501], [11.271, -1.504, 5.5], [13.299, -6.458, 5.5], [13.994, -3.25, 6.619], [16.022, -8.204, 6.619], [8.982, -7.933, 6.414], [6.954, -2.979, 6.414], [15.004, -5.385, 6.414], [12.976, -0.43, 6.414], [12.059, -6.616, 6.667], [10.031, -1.662, 6.667], [6.019, -9.119, 6.666], [3.991, -4.164, 6.666], [7.731, -5.211, 6.62], [5.703, -0.256, 6.62], [3.483, -5.816, 6.94], [1.455, -0.862, 6.94], [10.541, -5.791, 6.94], [8.513, -0.837, 6.94], [9.638, -3.254, 7.312], [11.666, -8.208, 7.312], [4.624, -8.256, 7.31], [2.596, -3.302, 7.31], [5.14, -3.922, 8.05], [7.168, -8.876, 8.05], [12.131, -3.669, 8.011], [14.159, -8.623, 8.011], [6.108, -6.216, 8.011], [4.08, -1.262, 8.011], [15.132, -2.465, 7.869], [17.16, -7.419, 7.869], [9.093, -4.97, 7.87], [7.065, -0.016, 7.87], [13.05, -5.984, 8.05], [11.022, -1.03, 8.05], [8.605, -6.692, 8.636], [6.577, -1.738, 8.636], [13.577, -1.581, 8.636], [15.605, -6.535, 8.636], [14.698, -4.066, 8.992], [16.726, -9.02, 8.992], [7.66, -4.134, 8.993], [9.688, -9.088, 8.993], [10.197, -4.731, 9.473], [12.225, -9.685, 9.473], [5.012, -9.512, 9.594], [2.984, -4.558, 9.594], [11.067, -7.043, 9.595], [9.039, -2.089, 9.595], [8.104, -8.254, 9.596], [6.076, -3.3, 9.596], [14.153, -5.771, 9.596], [12.125, -0.817, 9.596], [3.985, -6.816, 9.473], [1.957, -1.861, 9.473], [11.64, -2.546, 10.194], [13.668, -7.5, 10.194], [6.546, -7.362, 10.194], [4.518, -2.408, 10.194], [5.596, -4.894, 10.506], [7.628, -9.856, 10.519], [12.692, -4.975, 10.511], [10.669, -0.009, 10.498], [13.202, -0.583, 11.126], [15.181, -5.527, 11.149], [8.118, -5.376, 11.015], [6.102, -0.406, 11.02], [14.159, -2.87, 11.049], [16.187, -7.821, 11.032], [11.122, -4.146, 11.058], [13.145, -9.08, 11.061], [5.046, -6.596, 11.061], [3.022, -1.641, 11.079], [9.058, -7.656, 11.081], [7.009, -2.73, 11.116], [4.527, -8.289, 11.71], [2.472, -3.333, 11.73], [9.546, -3.338, 11.695], [11.598, -8.239, 11.724], [10.681, -5.765, 11.978], [8.618, -0.803, 11.908], [3.547, -5.793, 11.89], [1.562, -0.819, 11.986], [6.038, -6.373, 12.768], [4.029, -1.484, 12.826], [13.118, -6.163, 12.749], [11.128, -1.226, 12.657], [7.081, -8.681, 12.726], [5.117, -3.71, 12.706], [2.002, -4.984, 12.692], [-0.009, 0.007, 12.734], [10.068, -7.479, 12.688], [8.058, -2.49, 12.674], [12.007, -3.536, 12.738], [14.003, -8.45, 12.73], [7.57, -4.206, 13.25], [9.6, -9.206, 13.125], [14.594, -4.101, 13.324], [16.626, -9.028, 13.247], [13.666, -1.633, 13.515], [15.668, -6.614, 13.508], [8.578, -6.614, 13.405], [6.586, -1.655, 13.475], [9.317, -2.225, 14.032], [11.117, -7.306, 14.237], [3.958, -7.005, 14.045], [1.993, -2.123, 14.088], [10.038, -4.555, 14.019], [12.107, -9.55, 14.047], [7.173, -5.752, 14.095], [5.129, -0.738, 14.134], [13.208, -3.268, 14.158], [15.233, -8.301, 14.118], [5.112, -9.154, 14.17], [3.211, -4.381, 14.072], [12.363, -4.802, 14.976], [14.551, -9.97, 14.724], [5.722, -5.078, 15.074], [3.706, 0.252, 14.874], [17.028, -8.81, 16.492], [19.041, -10.837, 16.654], [21.443, -10.457, 16.478], [24.01, -10.042, 16.535], [26.352, -9.687, 16.685], [28.786, -9.35, 16.464], [20.722, -12.631, 16.658], [23.217, -12.218, 16.416], [25.643, -11.862, 16.498], [28.044, -11.583, 15.78], [30.765, -11.122, 16.49], [19.984, -14.788, 16.486], [22.187, -14.282, 15.843], [24.931, -14.068, 16.403], [27.54, -13.646, 16.65], [29.994, -13.31, 16.303], [18.271, -12.93, 16.526], [21.921, -16.544, 16.712], [24.391, -16.371, 16.365], [26.783, -15.857, 16.435], [29.321, -15.532, 16.584], [31.759, -15.192, 16.392], [19.394, -8.682, 16.123], [26.123, -18.144, 16.231], [28.644, -17.66, 16.074], [31.121, -17.418, 16.488], [19.412, -17.021, 16.466], [30.11, -9.825, 18.384], [17.764, -11.646, 18.424], [20.314, -11.286, 18.454], [22.725, -10.929, 18.39], [25.174, -10.57, 18.445], [27.743, -10.241, 18.385], [19.53, -13.484, 18.436], [22.171, -13.177, 18.335], [24.525, -12.794, 18.362], [26.912, -12.336, 18.418], [29.34, -12.005, 18.143], [18.887, -15.68, 18.357], [21.253, -15.22, 18.428], [23.705, -14.985, 18.306], [26.26, -14.607, 18.356], [28.803, -14.217, 18.455], [31.192, -13.845, 18.379], [20.693, -17.51, 18.415], [23.361, -17.243, 18.338], [25.717, -16.846, 18.284], [28.118, -16.415, 18.319], [30.65, -16.072, 18.412], [18.383, -9.39, 18.364], [20.874, -9.073, 18.312], [23.34, -8.677, 18.311], [29.777, -18.182, 18.336], [32.346, -17.903, 18.361], [17.073, -8.953, 20.31], [18.871, -10.788, 20.31], [21.338, -10.421, 20.31], [23.804, -10.054, 20.31], [26.271, -9.687, 20.31], [28.737, -9.32, 20.31], [20.669, -12.623, 20.31], [23.136, -12.256, 20.31], [25.602, -11.889, 20.31], [28.069, -11.522, 20.31], [30.535, -11.155, 20.31], [20.0, -14.824, 20.31], [22.467, -14.458, 20.31], [24.933, -14.09, 20.31], [27.4, -13.724, 20.31], [29.866, -13.356, 20.31], [18.202, -12.99, 20.31], [21.798, -16.659, 20.31], [24.265, -16.292, 20.31], [26.731, -15.925, 20.31], [29.198, -15.558, 20.31], [31.664, -15.191, 20.31], [19.54, -8.586, 20.31], [26.062, -18.127, 20.31], [28.529, -17.76, 20.31], [30.996, -17.393, 20.31], [19.332, -17.026, 20.31], [30.159, -9.809, 22.313], [17.826, -11.644, 22.313], [20.293, -11.277, 22.313], [22.759, -10.91, 22.313], [25.226, -10.543, 22.313], [27.692, -10.176, 22.313], [19.624, -13.479, 22.313], [22.09, -13.112, 22.313], [24.557, -12.745, 22.313], [27.023, -12.378, 22.313], [29.49, -12.011, 22.313], [18.955, -15.681, 22.313], [21.422, -15.314, 22.313], [23.888, -14.947, 22.313], [26.355, -14.58, 22.313], [28.821, -14.213, 22.313], [31.288, -13.846, 22.313], [20.753, -17.516, 22.313], [23.22, -17.149, 22.313], [25.686, -16.782, 22.313], [28.152, -16.415, 22.313], [30.619, -16.048, 22.313], [18.495, -9.442, 22.313], [20.961, -9.075, 22.313], [23.428, -8.708, 22.313], [29.95, -18.25, 22.313], [32.417, -17.883, 22.313]]}, "structure_relaxed_by_DFT": {"cell_angstrom": [[4.056, -9.908, 0.0], [14.13, 0.0, 0.0], [0.0, 0.0, 27.813]], "elements": ["O", "O", "O", "O", "O", "O", "La", "La", "La", "La", "Al", "Al", "Al", "Al", "O", "O", "O", "O", "O", "O", "O", "O", "O", "O", "O", "O", "La", "La", "La", "La", "Al", "Al", "Al", "Al", "O", "O", "O", "O", "O", "O", "O", "O", "O", "O", "O", "O", "La", "La", "La", "La", "Al", "Al", "Al", "Al", "O", "O", "O", "O", "O", "O", "O", "O", "O", "O", "O", "O", "La", "La", "La", "La", "Al", "Al", "Al", "Al", "O", "O", "O", "O", "O", "O", "O", "O", "O", "O", "O", "O", "La", "La", "La", "La", "Al", "Al", "Al", "Al", "O", "O", "O", "O", "O", "O", "O", "O", "O", "O", "O", "O", "La", "La", "La", "La", "Al", "Al", "Al", "Al", "O", "O", "O", "O", "O", "O", "Co", "Co", "Co", "Co", "Co", "Co", "Co", "Co", "Co", "Co", "Co", "Co", "Co", "Co", "Co", "Co", "Co", "Co", "Co", "Co", "Co", "Co", "Co", "Co", "Co", "Co", "Co", "Co", "Co", "Co", "Co", "Co", "Co", "Co", "Co", "Co", "Co", "Co", "Co", "Co", "Co", "Co", "Co", "Co", "Co", "Co", "Co", "Co", "Co", "Co", "Co", "Co", "Co", "Co", "Co", "Co", "Co", "Co", "Co", "Co", "Co", "Co", "Co", "Co", "Co", "Co", "Co", "Co", "Co", "Co", "Co", "Co", "Co", "Co", "Co", "Co", "Co", "Co", "Co", "Co", "Co", "Co", "Co", "Co", "Co", "Co", "Co", "Co", "Co", "Co", "Co", "Co", "Co", "Co", "Co", "Co", "Co", "Co", "Co", "Co", "Co", "Co", "Co", "Co", "Co", "Co", "Co", "Co"], "positions_angstrom": [[7.016, -8.366, 5.501], [4.988, -3.412, 5.501], [11.271, -1.504, 5.5], [13.299, -6.458, 5.5], [13.994, -3.25, 6.619], [16.022, -8.204, 6.619], [8.982, -7.933, 6.414], [6.954, -2.979, 6.414], [15.004, -5.385, 6.414], [12.976, -0.43, 6.414], [12.059, -6.616, 6.667], [10.031, -1.662, 6.667], [6.019, -9.119, 6.666], [3.991, -4.164, 6.666], [7.731, -5.211, 6.62], [5.703, -0.256, 6.62], [3.483, -5.816, 6.94], [1.455, -0.862, 6.94], [10.541, -5.791, 6.94], [8.513, -0.837, 6.94], [9.638, -3.254, 7.312], [11.666, -8.208, 7.312], [4.624, -8.256, 7.31], [2.596, -3.302, 7.31], [5.14, -3.922, 8.05], [7.168, -8.876, 8.05], [12.131, -3.669, 8.011], [14.159, -8.623, 8.011], [6.108, -6.216, 8.011], [4.08, -1.262, 8.011], [15.132, -2.465, 7.869], [17.16, -7.419, 7.869], [9.093, -4.97, 7.87], [7.065, -0.016, 7.87], [13.05, -5.984, 8.05], [11.022, -1.03, 8.05], [8.605, -6.692, 8.636], [6.577, -1.738, 8.636], [13.577, -1.581, 8.636], [15.605, -6.535, 8.636], [14.698, -4.066, 8.992], [16.726, -9.02, 8.992], [7.66, -4.134, 8.993], [9.688, -9.088, 8.993], [10.197, -4.731, 9.473], [12.225, -9.685, 9.473], [5.012, -9.512, 9.594], [2.984, -4.558, 9.594], [11.067, -7.043, 9.595], [9.039, -2.089, 9.595], [8.104, -8.254, 9.596], [6.076, -3.3, 9.596], [14.153, -5.771, 9.596], [12.125, -0.817, 9.596], [3.985, -6.816, 9.473], [1.957, -1.861, 9.473], [11.64, -2.546, 10.194], [13.668, -7.5, 10.194], [6.546, -7.362, 10.194], [4.518, -2.408, 10.194], [5.598, -4.894, 10.508], [7.625, -9.851, 10.525], [12.689, -4.98, 10.516], [10.67, -0.012, 10.506], [13.206, -0.598, 11.138], [15.192, -5.538, 11.15], [8.107, -5.373, 11.026], [6.084, -0.418, 11.038], [14.149, -2.878, 11.058], [16.169, -7.82, 11.044], [11.117, -4.135, 11.062], [13.139, -9.077, 11.055], [5.049, -6.606, 11.05], [3.027, -1.653, 11.073], [9.033, -7.642, 11.112], [7.0, -2.718, 11.128], [4.515, -8.296, 11.688], [2.466, -3.338, 11.7], [9.532, -3.337, 11.687], [11.573, -8.257, 11.697], [10.663, -5.754, 11.988], [8.616, -0.802, 11.923], [3.56, -5.792, 11.898], [1.573, -0.827, 12.001], [6.076, -6.41, 12.726], [4.088, -1.528, 12.754], [13.114, -6.149, 12.753], [11.118, -1.214, 12.68], [7.084, -8.704, 12.72], [5.097, -3.735, 12.706], [2.01, -4.961, 12.705], [-0.012, 0.008, 12.731], [10.085, -7.468, 12.692], [8.06, -2.496, 12.693], [12.008, -3.494, 12.702], [14.001, -8.426, 12.703], [7.555, -4.209, 13.251], [9.581, -9.18, 13.16], [14.604, -4.078, 13.3], [16.629, -9.02, 13.251], [13.676, -1.628, 13.563], [15.668, -6.609, 13.534], [8.602, -6.604, 13.516], [6.594, -1.64, 13.53], [9.314, -2.254, 14.058], [11.207, -7.303, 14.184], [3.967, -6.97, 14.02], [2.028, -2.096, 14.082], [10.053, -4.552, 14.04], [12.148, -9.569, 14.03], [7.141, -5.747, 14.067], [5.114, -0.73, 14.112], [13.213, -3.278, 14.127], [15.227, -8.306, 14.099], [5.077, -9.139, 14.142], [3.188, -4.338, 14.07], [12.409, -4.758, 14.866], [14.528, -9.896, 14.7], [5.72, -5.213, 15.032], [3.568, -0.027, 14.785], [17.08, -9.0, 16.735], [18.877, -10.847, 16.828], [21.428, -10.552, 16.613], [23.959, -10.067, 16.673], [26.271, -9.676, 16.828], [28.744, -9.47, 16.605], [20.659, -12.678, 16.842], [23.169, -12.289, 16.683], [25.611, -11.941, 16.707], [27.959, -11.63, 15.962], [30.583, -11.29, 16.636], [19.906, -14.879, 16.71], [22.285, -14.386, 16.082], [24.905, -14.176, 16.58], [27.386, -13.75, 16.802], [29.918, -13.48, 16.452], [18.265, -13.033, 16.704], [21.681, -16.641, 16.794], [24.183, -16.507, 16.555], [26.695, -16.014, 16.66], [29.148, -15.656, 16.84], [31.654, -15.225, 16.439], [19.419, -8.771, 16.079], [26.028, -18.217, 16.389], [28.617, -17.717, 15.999], [31.039, -17.407, 16.702], [19.319, -17.126, 16.533], [29.964, -9.968, 18.625], [17.584, -11.782, 18.681], [20.117, -11.395, 18.724], [22.543, -11.043, 18.658], [24.99, -10.682, 18.708], [27.539, -10.386, 18.607], [19.392, -13.618, 18.709], [21.979, -13.295, 18.603], [24.401, -12.918, 18.614], [26.831, -12.509, 18.662], [29.24, -12.153, 18.437], [18.717, -15.849, 18.596], [21.191, -15.423, 18.668], [23.621, -15.097, 18.51], [26.106, -14.721, 18.639], [28.648, -14.333, 18.687], [31.078, -13.984, 18.529], [20.493, -17.65, 18.653], [23.033, -17.327, 18.561], [25.457, -16.922, 18.578], [27.928, -16.563, 18.632], [30.457, -16.187, 18.669], [18.277, -9.562, 18.669], [20.689, -9.186, 18.42], [23.125, -8.818, 18.494], [29.617, -18.336, 18.626], [32.179, -18.082, 18.61], [17.146, -8.905, 20.666], [18.944, -10.74, 20.666], [21.411, -10.373, 20.666], [23.877, -10.006, 20.666], [26.344, -9.639, 20.666], [28.81, -9.272, 20.666], [20.742, -12.575, 20.666], [23.209, -12.208, 20.666], [25.675, -11.841, 20.666], [28.142, -11.474, 20.666], [30.608, -11.107, 20.666], [20.073, -14.777, 20.666], [22.54, -14.41, 20.666], [25.006, -14.043, 20.666], [27.473, -13.676, 20.666], [29.94, -13.309, 20.666], [18.276, -12.942, 20.666], [21.871, -16.612, 20.666], [24.338, -16.245, 20.666], [26.804, -15.878, 20.666], [29.271, -15.511, 20.666], [31.737, -15.144, 20.666], [19.613, -8.538, 20.666], [26.136, -18.08, 20.666], [28.602, -17.713, 20.666], [31.069, -17.346, 20.666], [19.405, -16.979, 20.666], [30.232, -9.762, 22.67], [17.899, -11.596, 22.67], [20.366, -11.229, 22.67], [22.832, -10.862, 22.67], [25.299, -10.496, 22.67], [27.765, -10.128, 22.67], [19.697, -13.431, 22.67], [22.164, -13.064, 22.67], [24.63, -12.697, 22.67], [27.096, -12.33, 22.67], [29.563, -11.963, 22.67], [19.028, -15.633, 22.67], [21.495, -15.266, 22.67], [23.961, -14.899, 22.67], [26.428, -14.532, 22.67], [28.894, -14.165, 22.67], [31.361, -13.798, 22.67], [20.826, -17.468, 22.67], [23.293, -17.101, 22.67], [25.759, -16.734, 22.67], [28.226, -16.367, 22.67], [30.692, -16.0, 22.67], [18.568, -9.394, 22.67], [21.034, -9.028, 22.67], [23.501, -8.661, 22.67], [30.023, -18.202, 22.67], [32.49, -17.835, 22.67]]}, "run_times": ["search of a film's placings with PET-MAD (228 atoms): 416 s on 16 vCPUs (AMD EPYC).", "r²SCAN+rVV10 relaxation of a slab, 10 runs (108 to 228 atoms): 448 to 5,230 s each on 60 vCPUs (AMD EPYC, Intel Xeon).", "r²SCAN+rVV10 relaxation of a slab, 2 runs (120 atoms): 130 to 951 s each on 16 vCPUs (AMD EPYC).", "r²SCAN+rVV10 levels of a slab (228 atoms): 356 s on 60 vCPUs (AMD EPYC)."]}